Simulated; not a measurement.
{"formula": "CuGaCl4", "space_group": "Pna2_1", "property": "Bader charges", "method": {"name": "r²SCAN, with Bader's analysis of the density", "program": "our DFT code", "known_error": "In our tests on over 100 crystals, our DFT code's and VASP's mean charges of an element differed by 0.01 e in the median, and by about 0.3 e at most, in perchlorates, where our DFT code's match a calculation with all the electrons."}, "notes": ["A Bader charge is not an oxidation state: in a salt it's usually smaller, and in an alloy it also counts how the atoms share the space.", "Our own script averages the atoms' charges, and gives any maximum of the density on a bond between two like atoms of a non-metal or metalloid to those atoms.", "The remaining notes are on the crystal's structure and ground state.", "r²SCAN puts Cu's and Ag's filled d levels too high, so such a compound's gap is typically 1 to 2 eV too narrow, and can close."], "values": {"mean_charges_e": {"Cu": 0.67, "Ga": 1.64, "Cl": -0.58}, "mean_basin_volumes_Å3": {"Cu": 14.8, "Ga": 11.0, "Cl": 31.4}}, "structure": {"cell": {"a": 12.838, "b": 7.704, "c": 6.152}, "sites": [["Cu", "4a", 0.1633, 0.0077, 0], ["Ga", "4a", 0.0872, 0.7578, 0.4958], ["Cl", "4a", 0.0744, 0.2516, 0.8801], ["Cl", "4a", 0.0924, 0.7578, 0.8529], ["Cl", "4a", 0.1644, 0.9933, 0.3745], ["Cl", "4a", 0.1665, 0.5248, 0.3737]], "relaxed_in": "r²SCAN", "starting_structure": "a calculated one from the Materials Cloud three-dimensional crystals database, as copied in the data set Massive Atomic Diversity"}, "ground_state": {"method": "r²SCAN", "program": "our DFT code", "energy_above_hull_meV_per_atom": 0, "magnetic_order": "none"}, "run_times": {"this_property": ["Our DFT code, r²SCAN single point with Bader charges (24 atoms, 90 k-points): 25 s on 16 vCPUs (AMD EPYC)."]}}